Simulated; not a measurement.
{"formula": "La4IrSi3", "space_group": "Pmm2", "property": "relaxed structure and formation energy", "method": {"name": "r²SCAN", "program": "dft", "known_error": "On alloys and other crystals with few anions or none in our tests, it missed measured formation enthalpies by 0.05 eV per atom and volumes by 1.5% on average. Its competing phases and elements may have used any of our builds. Put on one zero, their energies agreed within 0.13 meV per atom in nine of ten, but about one magnetic run in fifty ended in another state."}, "notes": ["A learned potential took the relaxation's first steps, and DFT finished it. No distortion of lower symmetry was looked for, except any that an order of spins or orbitals brings, so the crystal may be unstable against one.", "The values with spin–orbit coupling rest on a further run, with no atom moved and the spins started along c. All the others leave it out.", "The hull is built from a list of measured and predicted phases of these elements, in the same method. Most of those were relaxed by a learned potential and then loosely by DFT, which in a few left the potential's cell as it was.", "In our tests the cohesive energies of 22 transition metals missed by 0.4 eV per atom on average, and a compound carries its elements' errors in proportion.", "The states at the Fermi level are averaged over about 0.1 eV.", "A label such as La1 counts that element's sites, in the structure's order.", "The formation energy is relative to double hcp La, fcc Ir and diamond Si.", "Our list of phases has no other structure of this formula, so none was compared.", "r²SCAN can give a metal moments that are too large, or that the real one lacks, and can choose the wrong order."], "caution": "Some of these results are doubtful; see the notes after them.", "structure": {"cell": {"a": 4.038, "b": 4.484, "c": 11.328}, "sites": [["La", "1a", 0, 0, 0], ["La", "1b", 0, 0.5, 0.4957], ["La", "1c", 0.5, 0, 0.7085], ["La", "1d", 0.5, 0.5, 0.2198], ["Ir", "1a", 0, 0, 0.2834], ["Si", "1b", 0, 0.5, 0.7886], ["Si", "1c", 0.5, 0, 0.4109], ["Si", "1d", 0.5, 0.5, 0.9172]], "relaxed_in": "r²SCAN", "before_relaxation": {"source": "a calculated one from the Alexandria database", "space_group": "Pmm2", "cell": {"a": 4.068, "b": 4.474, "c": 11.159}, "sites": [["La", "1a", 0, 0, 0], ["La", "1b", 0, 0.5, 0.4932], ["La", "1c", 0.5, 0, 0.7087], ["La", "1d", 0.5, 0.5, 0.2182], ["Ir", "1a", 0, 0, 0.286], ["Si", "1b", 0, 0.5, 0.7872], ["Si", "1c", 0.5, 0, 0.4153], ["Si", "1d", 0.5, 0.5, 0.9188]]}}, "values": {"formation_energy_eV_per_atom": -0.798, "energy_above_hull_meV_per_atom": 72, "cohesive_energy_eV_per_atom": 5.4, "band_gap_eV": 0.0, "states_at_fermi_level_per_eV_per_atom": 0.7, "unenhanced_sommerfeld_coefficient_mJ_per_K2_per_mol_of_atoms": 1.64, "density_g_per_cm3": 6.74, "volume_Å3_per_atom": 25.64, "magnetic_order": "ferromagnetic", "kind_of_order_is_decided_in_this_method": false, "net_moment_μB_per_formula_unit": 1.12, "formation_energy_with_spin_orbit_eV_per_atom": -0.798, "band_gap_with_spin_orbit_eV": 0.0, "states_at_fermi_level_with_spin_orbit_per_eV_per_atom": 0.72, "dimensions_of_bonding": 3, "is_polar": true, "nearest_neighbours_Å": {"Ir–Si": 2.48, "Si–Si": 2.49, "La–Ir": 3.1, "La–Si": 3.12}, "neighbours": {"La1": "6 Si (4 at 3.16 and 2 at 3.28 Å), 1 Ir at 3.21 Å and 8 La (2 at 3.87, 4 at 3.91 and 2 at 4.04 Å)", "La2": "5 Si (4 at 3.17 and 1 at 3.32 Å), 2 Ir at 3.29 Å and 8 La (2 at 3.72, 4 at 3.86 and 2 at 4.04 Å)", "La3": "7 Si (4 at 3.15, 2 at 3.26 and 1 at 3.37 Å) and 8 La (4 at 3.86, 2 at 3.87 and 2 at 4.04 Å)", "La4": "4 Ir at 3.10 Å, 3 Si (2 at 3.12 and 1 at 3.43 Å) and 8 La (2 at 3.72, 4 at 3.91 and 2 at 4.04 Å)", "Ir": "2 Si at 2.48 Å (109° apart) and 7 La (4 at 3.10, 1 at 3.21 and 2 at 3.29 Å)", "Si1 and Si3": "2 Si at 2.49 Å (108° apart) and 7 La at 3.15 to 3.43 Å", "Si2": "2 Ir at 2.48 Å (109° apart) and 7 La (2 at 3.12, 4 at 3.17 and 1 at 3.37 Å)"}, "lowest_mixture_of_other_formulas": [{"formula": "La4Si3", "space_group": "I-43d", "share_of_atoms": 0.547, "formation_energy_eV_per_atom": -0.762, "structure_is_by_analogy": true}, {"formula": "LaIrSi", "space_group": "P2_13", "share_of_atoms": 0.328, "formation_energy_eV_per_atom": -1.099, "structure_is_from": "the Materials Project"}, {"formula": "La5IrSi2", "space_group": "Pnma", "share_of_atoms": 0.125, "formation_energy_eV_per_atom": -0.74, "structure_is_by_analogy": true}], "energy_above_that_mixture_meV_per_atom": 72}, "notes_on_the_results": {"notes": ["The relaxed crystal is itself among the listed phases, one from Alexandria.", "The magnetic order is undecided, since the lowest states are too close to rank with confidence."]}, "run_times": {"relaxation_and_ground_state": ["The learned potential PET-MAD, first guess at the structure, which DFT may not use (8 atoms): 9 s on 4 vCPUs (AMD EPYC).", "r²SCAN single point, 7 runs (8 atoms): from 17 s (240 k-points, light settings) to 55 s (240 k-points, spin-polarised, light settings) on 4 vCPUs (AMD EPYC), summing to 4.4 min.", "r²SCAN single point, 9 runs (spin-polarised): from 28 s (16 atoms, 112 k-points, light settings) to 91 s (16 atoms, 144 k-points, light settings) on 16 vCPUs (AMD EPYC), summing to 7.2 min.", "r²SCAN relaxation (8 atoms, 192 k-points, spin-polarised, 8 steps): 55 s on 16 vCPUs (AMD EPYC).", "r²SCAN single point with band energies (8 atoms, 504 k-points, bands at 225 k-points, spin-polarised): 48 s on 16 vCPUs (AMD EPYC).", "r²SCAN single point with density of states (8 atoms, 147 k-points, 1,176-point k-mesh for the density of states, spin-polarised): 23 s on 16 vCPUs (AMD EPYC).", "r²SCAN+SOC single point with density of states (8 atoms, 147 k-points, 1,176-point k-mesh for the density of states): 60 s on 16 vCPUs (AMD EPYC).", "Together these used 3.1 vCPU-hours."]}}